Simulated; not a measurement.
{"fragment": "CH3NC", "formula": "C2H3N", "face": "Ru(0001)", "about": "Part of a network of reactions for the thermal atomic layer deposition of Ru on itself. The slab was cut from the crystal at rev-vdW-DF2's lattice (a = 2.711, c = 4.276 Å), and is 6.4 Å thick, with its lowest 50% of atoms held. In rev-vdW-DF2's tests of this slab with Cl, CO and an adatom, a finer k-mesh than the energies' moved an energy of adsorption by up to 0.01 eV (0.5%), a wider cell (where the site was the same) by 0.01 eV (0.6%), and more held layers by 0.07 eV (3.3%), where the percentages are of those energies' mean size.", "method": "Plane-wave PAW DFT. rev-vdW-DF2 made the structures and vibrations, from starts that learned potentials proposed, and r²SCAN+rVV10, optB88-vdW and RPBE are single points on those structures. optB88-vdW is close kin to rev-vdW-DF2, so their agreement shows little, and RPBE has no dispersion, so it binds large fragments too weakly. A star marks what is adsorbed. Each fragment is alone in its cell on a clean face, where a film that grows is crowded and rough. Energies are electronic, with no zero-point energy unless they say so. The slab is Ru64, with its lowest 32 atoms held, in a cell of 1.02 nm² by 25 Å, with a dipole correction. Its k-mesh is 2×2 shifted for structures and 3×3 shifted for energies, which are extrapolated from a Gaussian smearing of 0.2 eV. Each energy had a search for lower electronic states. rev-vdW-DF2's also tested for a magnet, and the other methods have spin only where it found one. Free molecules and solids were relaxed in rev-vdW-DF2 too, in cells and meshes of their own, and each method has one cutoff for them and the slab. Atoms count as bonded within 1.22 times the sum of their covalent radii plus 0.1 Å, and hollows of different stacking aren't told apart. Wavenumbers are with the slab held still, so by the reduced mass the stretch of a bond to one of its atoms is too low, by up to about half where that atom is much the lighter.", "search": "The learned potential PET-MAD relaxed 112 starts, which were made by docking it at random sites. It then tried 64 changes to the lowest. Another learned potential relaxed 144 more starts. DFT relaxed 5 of the proposed structures.", "known_errors": ["Against 9 binding energies of H, O and small molecules on Ru, Rh and Ir, derived from measurements, the mean absolute error was 0.33 eV (29% of the mean size) in rev-vdW-DF2, 0.49 (43%) in r²SCAN+rVV10, 0.33 (29%) in optB88-vdW and 0.29 (25%) in RPBE. In rev-vdW-DF2, all of them were too strong. RPBE's error is mostly that of NH₃ and two alkanes, which it binds too weakly or not at all. In rev-vdW-DF2, 7 differences between them of over 0.2 eV (0.61 on average) were 25% off, and 100% had the right sign. So rev-vdW-DF2 missed our pass mark (0.2 eV and 25%, with differences under 50% off and 85% right in sign). Trends between faces are barely tested. No measured case had a halogen, a precursor or a large ligand, or was on Mo or a compound.", "A random 75 early fragments were searched again, about three times as hard and from another seed. In rev-vdW-DF2 that found a state over 0.1 eV lower (3% of a mean formation energy) in 6 of them, by at most 0.8 eV. The larger ones among them had had about 50 to 65 starts on PET-MAD, where later ones have 112."], "formation_energy_eV": {"reaction": "2 CH4(g) + NH3(g) → CH3NC* + 4 H2(g)", "rev-vdW-DF2": 1.91, "r²SCAN+rVV10": 2.14, "optB88-vdW": 1.92, "RPBE": 2.93, "range": "1.02 eV, 46% of their mean size (0.23 eV without RPBE)", "signs": "agree"}, "in_rev-vdW-DF2": {"bonded": "C to 3 Ru; N to 1 Ru", "bonds_to_the_slab_Å": {"C1–Ru(s)": [2.02, 2.04, 2.11], "N2–Ru(s)": [2.17]}, "own_bonds_Å": {"C1–N2": 1.3, "N2–C3": 1.45, "C3–H4": 1.1, "C3–H5": 1.1, "C3–H6": 1.11}, "bader_charge_e": -0.53, "bader_charges_e": {"C1": 0.16, "N2": -1.12, "C3": 0.35, "H4": 0.03, "H5": 0.04, "H6": 0.02}, "work_function_eV": {"clean": 5.3, "with_it": 4.85}, "d_band_centre_of_the_bonded_atoms_when_clean_eV": -1.46, "largest_move_of_a_slab_atom_Å": 0.11, "wavenumbers_cm-1": "79 114 152 213 264 318 410 542 912 1046 1104 1347 1411 1426 1453 2867 2970 3039", "poses_and_their_eV_above_it_on_the_structures_mesh": [["C to 3 Ru; N to 1 Ru", 0.0], ["C to 3 Ru; N to 2 Ru", 0.09]], "structure_Å": "C1 0.00 0.00 1.30; N2 -0.09 1.02 2.11; C3 0.80 1.36 3.20; H4 0.60 2.39 3.51; H5 0.63 0.68 4.05; H6 1.86 1.28 2.88; Ru(s) -1.44 -0.76 0.08; Ru(s) 1.41 -0.76 0.07; Ru(s) -0.02 1.70 0.04"}, "run_times": ["a search for a fragment's poses with the learned potential PET-MAD (70 atoms): 401 s on 16 vCPUs (AMD EPYC).", "relaxations with a learned potential, and not DFT (70 atoms): 26 s on one shared H100.", "rev-vdW-DF2 relaxation of a slab, 6 runs (64 to 70 atoms): 29 to 204 s each on 16 vCPUs (AMD EPYC).", "rev-vdW-DF2 single point on a slab, with a search for lower electronic states, 4 runs (64 to 70 atoms): 18 to 349 s each on 16 vCPUs (AMD EPYC).", "r²SCAN+rVV10 single point on a slab, with a search for lower electronic states, 2 runs (64 to 70 atoms): 115 to 196 s each on 16 vCPUs (AMD EPYC).", "optB88-vdW single point on a slab, with a search for lower electronic states, 2 runs (64 to 70 atoms): 35 to 64 s each on 16 vCPUs (AMD EPYC).", "RPBE single point on a slab, with a search for lower electronic states, 2 runs (64 to 70 atoms): 31 to 54 s each on 16 vCPUs (AMD EPYC).", "rev-vdW-DF2 force constants of an adsorbate by finite differences in the DFT code (70 atoms): 632 s on 16 vCPUs (AMD EPYC)."]}